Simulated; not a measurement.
{"formula": "La2Pd6Zn", "space_group": "P-3m1", "property": "plasma frequency and Fermi velocity", "method": {"name": "r²SCAN", "program": "The DFT code and BoltzTraP2 26.3.1", "known_error": "In our tests on 28 metals, its plasma frequencies missed the measured ones by 13% in the median and were mostly too high, most of all in the magnets Fe and FeSn, at 1.7 and 2.6 times the measured."}, "notes": ["BoltzTraP2 interpolated the bands from 165 irreducible k-points. The sums over the Fermi surface are at 300 K, without spin–orbit coupling. The plasma frequency is Drude's, unscreened. All electrons are taken to have one mean free path λ, which isn't calculated. Correlations that make electrons heavier are left out."], "structure": {"cell": {"a": 5.76, "c": 5.927}, "sites": [["La", "2d", "1/3", "2/3", 0.1935], ["Pd", "6i", 0.1717, 0.8283, 0.6888], ["Zn", "1a", 0, 0, 0]], "relaxed_in": "r²SCAN", "starting_structure": "a calculated one from the Alexandria database"}, "values": {"plasma_frequency_eV": 3.78, "rms_fermi_velocity_1e5_m_per_s": 6.29, "resistivity_times_mean_free_path_1e-16_ohm_m2": 22.4, "lowest_plasma_frequency_eV": 3.13, "highest_plasma_frequency_eV": 4.83, "resistivity_times_mean_free_path_along_best_axis_1e-16_ohm_m2": 13.6, "resistivity_times_mean_free_path_along_worst_axis_1e-16_ohm_m2": 33.1}, "ground_state": {"method": "r²SCAN", "program": "dft", "energy_above_hull_meV_per_atom": 19, "magnetic_order": "none"}, "notes_on_the_results": {"notes": ["The plasma frequency is 3.13 eV in the ab plane and 4.83 along c, with a root mean square of 3.78. On their own k-mesh, these sums have 0.26 states per eV and atom at the Fermi level.", "The resistivity times λ is 33.1 × 10⁻¹⁶ Ω m² in the ab plane and 13.6 along c, with a harmonic mean of 22.4."]}, "run_times": {"this_property": ["r²SCAN single point with band energies (9 atoms, 336 k-points, bands at 62 k-points): 20 s on 4 vCPUs (AMD EPYC).", "r²SCAN single point with band energies, 2 runs (9 atoms, 336 k-points): 11 s (bands at 165 k-points) and 19 s (bands at 320 k-points) on 16 vCPUs (AMD EPYC).", "BoltzTraP2, band interpolation and Boltzmann transport, 2 runs (9 atoms, 4 bands): 6 s (62 irreducible k-points) and 7 s (165 irreducible k-points) on 4 vCPUs (AMD EPYC).", "Together these used 10 vCPU-minutes."]}}